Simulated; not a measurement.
{"formula": "K3InC12O12F18", "space_group": "P-3", "property": "Bader charges", "method": {"name": "r²SCAN, with Bader's analysis of the density", "program": "our DFT code", "known_error": "In our tests on over 100 crystals, our DFT code's and VASP's mean charges of an element differed by 0.01 e in the median, and by about 0.3 e at most, in perchlorates, where our DFT code's match a calculation with all the electrons."}, "notes": ["A Bader charge is not an oxidation state: in a salt it's usually smaller, and in an alloy it also counts how the atoms share the space.", "Our own script averages the atoms' charges, and gives any maximum of the density on a bond between two like atoms of a non-metal or metalloid to those atoms.", "The remaining notes are on the crystal's structure and ground state.", "The gap in r²SCAN is typically 20 to 30% too narrow, by our tests."], "values": {"mean_charges_e": {"K": 0.92, "In": 2.07, "C": 1.86, "O": -1.25, "F": -0.67}, "mean_basin_volumes_Å3": {"K": 20.7, "In": 11.9, "C": 4.0, "O": 17.4, "F": 15.7}}, "structure": {"cell": {"a": 10.027, "c": 7.474}, "sites": [["K", "1a", 0, 0, 0], ["K", "2d", "1/3", "2/3", 0.4319], ["In", "1b", 0, 0, 0.5], ["C", "6g", 0.0506, 0.4019, 0.8092], ["C", "6g", 0.0719, 0.3136, 0.6511], ["O", "6g", 0.0357, 0.1768, 0.6925], ["O", "6g", 0.1153, 0.3805, 0.5078], ["F", "6g", 0.0781, 0.3599, 0.9687], ["F", "6g", 0.0964, 0.6268, 0.1887], ["F", "6g", 0.1421, 0.5544, 0.7929]], "relaxed_in": "r²SCAN", "starting_structure": "a calculated one from the Materials Cloud three-dimensional crystals database, as copied in the data set Massive Atomic Diversity"}, "ground_state": {"method": "r²SCAN", "program": "our DFT code", "energy_above_hull_meV_per_atom": 160, "magnetic_order": "none"}, "notes_on_the_results": {"notes": ["The basins leave out 6% of the cell, where the density is under 0.001 electrons per bohr³."]}, "run_times": {"this_property": ["Our DFT code, r²SCAN single point with Bader charges (46 atoms, 80 k-points): 26 s on 16 vCPUs (AMD EPYC)."]}}